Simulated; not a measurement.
{"material": "amorphous SiO₂/largely crystalline HfO₂ with an oxide layer of Bi, at 10.9×10¹⁴ cations/cm²", "family": "thinner and thicker dipole layers between amorphous silica and largely crystalline hafnia", "design": {"dopant": "Bi", "codopant": null, "share": 50, "cations": 12}, "added_cations_1e14_per_cm2": {"Bi": 10.88}, "method": "Learned potentials made this structure. NEP89 quenched the two films, and PET-MAD relaxed them, and then, with every mass set to 25 u, melted the middle of the stack at 5000 K, held it at 3200 K for 4.5 ps, cooled it to 1400 K in 9 ps and then to 100 K, and relaxed it. r²SCAN at 500 eV (PAW, Γ point, dipole correction) then relaxed it for up to 12 steps, towards 0.12 eV/Å. Atoms tagged 0 stayed where the potentials put them, and those tagged 2 moved as one body. The undoped stacks' and crystalline oxides' values were calculated beforehand in the DFT code, with the same PAW files. A threshold shift is the vacuum step of a blank, which is the same stack with a layer of HfO₂, less this stack's. The blank's layer has as many cations as this one. What HSE06 adds to the blank is taken from a blank with eight. No cell was tested for whether bonds still join the silica to the hafnia.", "check_against_measurements": "At this dose the method failed its check. With La, Al and Y, mean shifts from the blank were 0.37 V off, where predicting no shift gives 0.29, though the three came out in the measured order. From the stack with no layer, which wasn't the check's zero, they were 0.20 V off. The measured values were interpolated or scaled from other doses, and the other elements and quantities are unchecked at this one. No measured shift was compared for Bi.", "limits": "There is no silicon channel, gate metal or fixed charge, and the layer was put at the interface by hand. The potentials have no explicit long-range electrostatics. PET-MAD's energies favour large dipoles more than r²SCAN's do, so it probably exaggerates differences between layers. The slab's free faces can set its gap. The melt's height is fixed by an assumed volume for each oxide, which the added thickness mostly repeats.", "note": "This is one small glass. Its step scatters from glass to glass by 0.6 to 1.2 V, depending on the layer, so only the mean of many is a prediction. A state's shares are as the DFT code divides it among the atoms, and another division would give other shares.", "zero_of_the_shifts": "The blank only adds HfO₂ to HfO₂, which should shift nothing, yet its vacuum step lies 0.41 ± 0.05 V from that of the stack with no layer, for an unknown cause. So the zero of these shifts is unsure by about that much, and those from the blank were mostly more negative than the measured ones.", "threshold_shift_of_all_cells_V": {"mean": -0.987, "standard_error": 0.062, "cells": 127, "mean_from_the_stack_with_no_layer": -0.577}, "r2SCAN": {"vacuum_step_hafnia_less_silica_eV": -1.039, "slab_gap_eV": 3.458, "highest_filled_state_shares": {"O": 0.77, "Si": 0.02, "Hf": 0.02, "Bi": 0.2}, "lowest_empty_state_shares": {"O": 0.44, "Si": 0.01, "Hf": 0.03, "Bi": 0.52}, "threshold_shift_V": -0.526, "largest_force_left_eV_per_angstrom": 0.036, "dopants": {"Bi": {"effective_coordination_number": 3.66, "oxygen_bond_angstrom": 2.186, "share_of_its_oxygens_on_Si": 0.36, "share_of_its_oxygens_on_Hf": 0.45}}, "Si_O_Si_bridges": 42, "oxygens_on_one_Si": 12, "O_O_bonds": 0}, "structure_from_the_learned_potentials": {"cell_angstrom": [10.5, 10.5, 31.0], "elements": "O O O O O O Si O O O O O Si Si O O Si O O Si O O Si Si O O O Si O Si Si O O O O O Si O O O Si O O Si Si Si O Si Si Si Si Si O O Si Si O O O O O Si O O Si O O O O O O O Hf O Hf Hf O Hf Hf Hf O Hf O O O O O O O Hf Hf O Hf Hf O O O O Hf O O O Hf O O O O Hf O O O O O Hf O O O Hf Hf Hf O Hf O O O Hf Hf O O O O O O O O O O Hf Hf O O O Hf O Bi O Bi Bi Bi Bi Bi Bi O O O Bi O Bi O O O O O O O Bi O O O O Bi O Bi O", "tags": "110111010000111101000011111101010110011010100010111110011111100110000001211121212222122121212111212211212112111221112111122221221122122221211122111111111111111111111111111111", "positions_angstrom": [[9.509, 2.845, 11.276], [3.8, 8.527, 13.607], [5.738, 10.232, 6.186], [2.916, 5.988, 12.742], [1.431, 4.236, 11.334], [4.331, 1.086, 10.595], [6.43, 6.566, 7.415], [10.018, 4.627, 13.219], [1.25, 0.537, 7.3], [0.655, 1.933, 5.179], [3.642, 8.702, 6.625], [6.142, 5.999, 8.936], [5.65, 0.635, 11.433], [4.833, 6.353, 9.859], [10.065, 1.276, 8.947], [6.364, 8.492, 13.091], [0.728, 7.141, 7.816], [2.223, 1.846, 9.365], [9.621, 7.134, 5.269], [8.644, 1.46, 8.154], [10.139, 5.967, 7.573], [3.02, 0.403, 5.507], [2.973, 4.699, 11.744], [8.227, 2.668, 15.167], [8.611, 10.048, 12.495], [5.132, 0.285, 12.963], [7.996, 7.968, 11.054], [0.181, 3.554, 12.177], [0.461, 9.756, 5.074], [6.477, 8.343, 11.464], [0.999, 1.764, 8.336], [3.871, 5.167, 10.432], [2.16, 6.698, 7.163], [1.091, 7.46, 9.372], [6.866, 1.691, 11.435], [4.944, 6.432, 6.7], [1.363, 0.512, 5.683], [7.865, 2.483, 9.189], [0.004, 9.761, 20.275], [7.773, 0.113, 7.928], [3.281, 0.599, 9.467], [8.379, 9.39, 5.757], [7.303, 4.225, 11.31], [7.14, 9.61, 6.814], [4.124, 10.233, 6.564], [3.674, 7.267, 7.335], [1.692, 7.374, 14.512], [10.28, 2.947, 6.164], [2.594, 7.501, 13.174], [9.255, 8.692, 11.835], [1.356, 8.66, 10.429], [7.908, 2.817, 10.8], [9.758, 7.658, 12.933], [0.056, 8.493, 7.22], [9.87, 8.713, 5.767], [5.189, 9.36, 13.826], [10.385, 9.238, 10.796], [5.403, 9.658, 15.383], [5.44, 7.167, 11.111], [0.847, 2.527, 13.265], [8.323, 9.911, 15.197], [9.252, 5.818, 6.217], [8.962, 2.128, 6.702], [6.076, 9.727, 10.745], [9.018, 0.171, 13.929], [9.746, 4.379, 5.573], [3.961, 7.389, 8.931], [6.796, 8.162, 7.478], [7.65, 5.815, 6.622], [4.055, 0.388, 8.058], [0.745, 3.134, 7.48], [2.38, 9.801, 9.872], [5.242, 6.692, 24.396], [5.234, 5.877, 18.349], [10.007, 8.813, 18.444], [8.894, 5.765, 20.404], [5.241, 2.808, 25.869], [7.01, 8.298, 21.767], [3.491, 4.104, 25.499], [1.736, 0.499, 20.568], [1.742, 2.809, 25.872], [6.993, 9.355, 25.497], [10.492, 0.325, 24.111], [6.991, 2.854, 23.915], [0.805, 8.723, 17.045], [5.244, 8.06, 25.867], [5.241, 0.0, 25.921], [8.394, 5.009, 18.628], [3.49, 2.853, 23.914], [1.821, 5.763, 20.366], [3.492, 9.355, 25.497], [7.148, 9.61, 20.159], [6.989, 4.104, 25.499], [0.049, 3.213, 21.812], [5.253, 9.455, 21.898], [1.71, 9.547, 22.096], [3.492, 0.326, 24.107], [7.252, 1.851, 20.186], [8.74, 6.69, 24.397], [10.495, 8.105, 23.911], [1.734, 1.755, 22.25], [8.618, 4.22, 21.71], [10.492, 9.352, 25.498], [3.214, 1.993, 20.176], [3.493, 5.577, 24.11], [3.762, 4.649, 16.042], [5.208, 1.758, 22.199], [1.741, 6.69, 24.395], [8.777, 1.689, 22.291], [9.69, 5.892, 15.853], [5.524, 4.227, 21.501], [8.742, 8.059, 25.868], [8.741, 0.001, 25.926], [7.034, 2.936, 21.831], [1.423, 0.617, 18.393], [7.475, 3.99, 14.641], [10.492, 2.852, 23.917], [8.686, 0.411, 20.569], [10.494, 8.369, 21.847], [3.503, 3.176, 21.768], [8.478, 7.879, 17.594], [5.243, 1.441, 24.396], [3.493, 8.104, 23.912], [1.741, 5.25, 25.922], [5.241, 5.25, 25.924], [5.134, 5.912, 20.396], [1.741, 1.44, 24.399], [8.743, 2.81, 25.872], [7.035, 6.76, 20.372], [1.794, 4.284, 22.033], [8.738, 5.25, 25.925], [6.99, 5.576, 24.109], [1.648, 6.981, 22.127], [6.995, 8.105, 23.911], [1.741, 8.059, 25.866], [6.994, 0.328, 24.109], [1.742, 10.5, 25.924], [3.458, 8.453, 21.8], [10.49, 4.104, 25.501], [3.299, 9.785, 20.153], [5.217, 6.969, 22.249], [8.854, 6.944, 22.227], [8.744, 1.442, 24.4], [10.489, 5.577, 24.111], [6.99, 10.414, 16.772], [3.475, 4.585, 20.234], [2.859, 10.3, 16.939], [3.619, 6.514, 17.119], [10.38, 2.152, 18.068], [1.919, 0.759, 13.384], [3.562, 3.179, 18.027], [0.609, 4.427, 15.187], [1.587, 3.179, 17.339], [9.011, 0.104, 18.366], [8.736, 9.481, 22.076], [4.892, 3.75, 14.357], [4.332, 1.162, 17.652], [5.228, 0.442, 20.273], [0.116, 10.382, 14.148], [9.663, 3.022, 15.863], [2.488, 1.098, 15.321], [10.346, 7.258, 19.991], [2.085, 5.881, 18.331], [8.542, 1.706, 13.9], [3.621, 3.506, 12.621], [7.739, 6.0, 16.991], [10.463, 1.837, 20.314], [5.604, 5.516, 13.649], [0.125, 4.618, 20.243], [7.27, 1.936, 16.25], [7.64, 5.469, 12.99], [1.98, 8.198, 11.845], [10.236, 7.991, 15.104], [3.509, 7.139, 20.291]]}, "structure_after_r2SCAN": {"cell_angstrom": [10.5, 10.5, 31.0], "elements": "O O O O O O Si O O O O O Si Si O O Si O O Si O O Si Si O O O Si O Si Si O O O O O Si O O O Si O O Si Si Si O Si Si Si Si Si O O Si Si O O O O O Si O O Si O O O O O O O Hf O Hf Hf O Hf Hf Hf O Hf O O O O O O O Hf Hf O Hf Hf O O O O Hf O O O Hf O O O O Hf O O O O O Hf O O O Hf Hf Hf O Hf O O O Hf Hf O O O O O O O O O O Hf Hf O O O Hf O Bi O Bi Bi Bi Bi Bi Bi O O O Bi O Bi O O O O O O O Bi O O O O Bi O Bi O", "tags": "110111010000111101000011111101010110011010100010111110011111100110000001211121212222122121212111212211212112111221112111122221221122122221211122111111111111111111111111111111", "positions_angstrom": [[9.523, 2.895, 11.146], [3.886, 8.519, 13.54], [5.738, 10.232, 6.186], [2.962, 5.995, 12.635], [1.46, 4.29, 11.172], [4.324, 1.111, 10.588], [6.43, 6.566, 7.415], [10.048, 4.745, 13.011], [1.25, 0.537, 7.3], [0.655, 1.933, 5.179], [3.642, 8.702, 6.625], [6.142, 5.999, 8.936], [5.668, 0.678, 11.395], [4.85, 6.37, 9.85], [10.065, 1.274, 8.941], [6.445, 8.535, 13.015], [0.728, 7.141, 7.816], [2.217, 1.843, 9.368], [9.621, 7.134, 5.269], [8.644, 1.46, 8.154], [10.139, 5.967, 7.573], [3.02, 0.403, 5.507], [2.992, 4.697, 11.648], [8.37, 2.821, 15.013], [8.64, 10.152, 12.35], [5.18, 0.306, 12.923], [8.02, 8.037, 10.941], [0.196, 3.632, 12.014], [0.461, 9.756, 5.074], [6.508, 8.401, 11.387], [0.999, 1.764, 8.336], [3.93, 5.145, 10.371], [2.16, 6.698, 7.163], [1.096, 7.447, 9.37], [6.854, 1.765, 11.398], [4.944, 6.432, 6.7], [1.363, 0.512, 5.683], [7.842, 2.494, 9.137], [0.229, 10.005, 19.987], [7.773, 0.113, 7.928], [3.289, 0.608, 9.458], [8.379, 9.39, 5.757], [7.336, 4.29, 11.207], [7.14, 9.61, 6.814], [4.124, 10.233, 6.564], [3.674, 7.267, 7.335], [1.769, 7.348, 14.419], [10.28, 2.947, 6.164], [2.676, 7.51, 13.09], [9.272, 8.777, 11.726], [1.383, 8.672, 10.392], [7.91, 2.866, 10.734], [9.772, 7.745, 12.825], [0.056, 8.493, 7.22], [9.87, 8.713, 5.767], [5.264, 9.377, 13.774], [10.427, 9.297, 10.708], [5.503, 9.652, 15.325], [5.455, 7.23, 11.067], [0.876, 2.636, 13.11], [8.444, 10.059, 15.036], [9.252, 5.818, 6.217], [8.962, 2.128, 6.702], [6.098, 9.787, 10.679], [9.109, 0.313, 13.752], [9.746, 4.379, 5.573], [3.961, 7.389, 8.931], [6.796, 8.162, 7.478], [7.65, 5.815, 6.622], [4.055, 0.388, 8.058], [0.745, 3.134, 7.48], [2.412, 9.796, 9.83], [5.472, 6.958, 24.103], [5.469, 6.183, 18.032], [10.166, 9.011, 18.207], [9.106, 6.003, 20.12], [5.471, 3.074, 25.576], [7.239, 8.547, 21.483], [3.721, 4.37, 25.206], [1.955, 0.754, 20.281], [1.972, 3.075, 25.579], [7.223, 9.621, 25.204], [10.722, 0.591, 23.818], [7.221, 3.12, 23.622], [0.975, 8.919, 16.843], [5.474, 8.326, 25.574], [5.471, 0.267, 25.628], [8.525, 5.217, 18.383], [3.72, 3.12, 23.621], [2.045, 6.006, 20.081], [3.722, 9.621, 25.204], [7.385, 9.857, 19.88], [7.219, 4.37, 25.206], [0.273, 3.469, 21.524], [5.481, 9.721, 21.609], [1.934, 9.806, 21.811], [3.722, 0.592, 23.814], [7.491, 2.099, 19.909], [8.97, 6.957, 24.104], [10.725, 8.371, 23.618], [1.962, 2.015, 21.963], [8.842, 4.474, 21.426], [10.722, 9.618, 25.205], [3.435, 2.246, 19.899], [3.723, 5.843, 23.817], [3.965, 4.784, 15.8], [5.438, 2.021, 21.912], [1.971, 6.956, 24.102], [9.004, 1.947, 22.008], [9.814, 6.056, 15.66], [5.775, 4.486, 21.179], [8.972, 8.326, 25.575], [8.971, 0.267, 25.633], [7.262, 3.197, 21.544], [1.657, 0.902, 18.117], [7.596, 4.148, 14.532], [10.722, 3.118, 23.624], [8.923, 0.667, 20.306], [10.723, 8.621, 21.562], [3.737, 3.435, 21.48], [8.634, 8.084, 17.354], [5.473, 1.707, 24.103], [3.723, 8.37, 23.619], [1.971, 5.516, 25.629], [5.471, 5.516, 25.631], [5.355, 6.175, 20.086], [1.972, 1.707, 24.106], [8.973, 3.076, 25.579], [7.259, 7.025, 20.086], [2.021, 4.538, 21.733], [8.968, 5.516, 25.632], [7.22, 5.843, 23.816], [1.881, 7.239, 21.836], [7.225, 8.371, 23.618], [1.971, 8.325, 25.573], [7.224, 0.595, 23.816], [1.972, 10.766, 25.631], [3.682, 8.704, 21.506], [10.721, 4.37, 25.208], [3.53, 10.046, 19.871], [5.436, 7.23, 21.945], [9.076, 7.199, 21.936], [8.974, 1.708, 24.107], [10.719, 5.843, 23.818], [7.201, 10.567, 16.665], [3.71, 4.851, 19.959], [3.07, 10.489, 16.699], [3.799, 6.707, 16.782], [10.579, 2.398, 17.779], [2.009, 0.913, 13.147], [3.733, 3.382, 17.746], [0.739, 4.64, 14.927], [1.757, 3.442, 17.036], [9.202, 0.321, 18.082], [8.97, 9.74, 21.803], [5.013, 3.767, 14.174], [4.512, 1.419, 17.282], [5.464, 0.692, 19.986], [0.209, 10.518, 13.909], [9.839, 3.179, 15.627], [2.615, 1.223, 15.068], [10.554, 7.492, 19.716], [2.304, 6.105, 18.045], [8.612, 1.845, 13.736], [3.596, 3.49, 12.54], [7.824, 6.208, 16.765], [10.681, 2.082, 20.045], [5.652, 5.526, 13.413], [0.342, 4.866, 19.953], [7.469, 2.092, 16.139], [7.708, 5.57, 12.838], [2.018, 8.234, 11.805], [10.344, 8.135, 14.957], [3.732, 7.401, 19.985]]}, "run_times": ["melt and quench of 2 cells with the learned potential PET-MAD, 64 runs (174 atoms): 2,103 to 5,799 s each on 4 vCPUs (AMD EPYC, Intel Xeon).", "r²SCAN relaxation, 127 runs (174 atoms): 125 to 728 s each on 16 vCPUs (AMD EPYC, Intel Xeon).", "HSE06 single point, 4 runs (174 atoms): 515 to 901 s each on 16 vCPUs (AMD EPYC)."]}